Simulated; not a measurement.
{"formula": "Y2Rh2Ir3B4", "space_group": "Fmmm", "property": "electric field gradients and quadrupole couplings", "method": {"name": "r²SCAN", "program": "dft", "known_error": "These runs use's own PAW data, which differ from the ground state's."}, "notes": ["The gradients are for atoms at rest. Vzz is the tensor's principal value of largest size. A coupling is the size of eQVzz/h, for the isotope's tabulated quadrupole moment Q (Stone, IAEA, INDC(NDS)-0833, 2021). A site's number counts its element's sites in the structure's order.", "Spin–orbit coupling is left out, which can move the gradients at and beside Ir. In our tests it moved some heavy elements' by next to nothing, and Bi's in Bi₂Se₃ by over half."], "caution": "Some of these results are doubtful; see the notes after them.", "structure": {"cell": {"a": 5.437, "b": 9.741, "c": 11.353}, "sites": [["Y", "8i", 0, 0, 0.3592], ["Rh", "8e", 0.25, 0.25, 0], ["Ir", "4a", 0, 0, 0], ["Ir", "8f", 0.25, 0.25, 0.25], ["B", "16m", 0, 0.1541, 0.1341]], "relaxed_in": "r²SCAN", "starting_structure": "a calculated one from the Open Quantum Materials Database"}, "values": {"sites": {"Y": {"Vzz_1e21_V_per_m2": 7.45, "asymmetry": 0.61}, "Rh": {"Vzz_1e21_V_per_m2": -3.65, "asymmetry": 0.42}, "Ir1": {"Vzz_1e21_V_per_m2": 20.9, "asymmetry": 0.84, "Vzz_axis": "along a", "isotope": "191Ir", "quadrupole_coupling_size_MHz": 413, "highest_NQR_line_MHz": 230}, "Ir2": {"Vzz_1e21_V_per_m2": -13.4, "asymmetry": 0.84, "Vzz_axis": "along a", "isotope": "191Ir", "quadrupole_coupling_size_MHz": 264, "highest_NQR_line_MHz": 147}, "B": {"Vzz_1e21_V_per_m2": 1.03, "asymmetry": 0.75, "isotope": "11B", "quadrupole_coupling_size_MHz": 1.01, "highest_NQR_line_MHz": 0.549}}}, "ground_state": {"method": "r²SCAN", "program": "dft", "energy_above_hull_meV_per_atom": 0, "magnetic_order": "none"}, "notes_on_the_results": {"notes": ["By Löwdin's projections in the DFT code, Ir1's d orbitals hold 7.84 electrons, and dxy + dx²−y² − (dxz + dyz)/2 − dz² is −0.30, with z along the axis of Vzz; Ir2's d orbitals hold 7.83 electrons, and dxy + dx²−y² − (dxz + dyz)/2 − dz² is +0.17, with z along the axis of Vzz. These counts move charge from anions to cations, so they compare only between sites with like neighbours, and to about 0.03 electron. A positive imbalance makes Vzz more positive, but uneven p orbitals, which aren't counted, often outweigh it.", "The gradient at Ir1 and Ir2 is less sure than the known error says.", "At Y, Rh and B, a coarser mesh of k-points may change the gradient by up to a quarter, or by 0.04 × 10²¹ V/m² where it is small.", "Where the asymmetry is near 1, Vzz's sign and axis say little."]}, "run_times": {"this_property": ["r²SCAN single point with electric field gradients (11 atoms, 1,372 k-points): 94 s on 4 vCPUs (Intel Xeon).", "r²SCAN single point with electric field gradients on a coarser k-mesh as a check (11 atoms, 9×9×9 k-mesh): 38 s on 4 vCPUs (Intel Xeon).", "r²SCAN single point (11 atoms, 9×9×9 k-mesh): 12 s on 16 vCPUs (AMD EPYC).", "Together these used 12 vCPU-minutes."]}}